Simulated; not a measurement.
{"formula": "SrRhZn2", "space_group": "Cmcm", "property": "orbital make-up of the electronic states", "method": {"name": "r²SCAN, with Löwdin's projections of the states", "program": "our DFT code", "known_error": "In our tests on 61 crystals, our DFT code and VASP agreed within 0.05 eV on a centre and 1 point on a share nine times in ten, but another choice of orbitals often changes a share by 10 to 60% of itself, and typically moves a centre by 0.1 eV, or by 0.3 for an early metal's d and 0.7 for a metal's p."}, "notes": ["Our DFT code projects the states on free atoms' orbitals, made orthogonal by Löwdin's method, and our own script averages over energy, so counts and shares are approximate.", "A shell's centre is the mean energy of the middle 80% of its filled states, over all its element's atoms, and its marks are the means around their 10% and 90% points. Its count includes its share of the bonds, so a formally empty shell has one too.", "In our tests against measurement (in arXiv:1505.05245 and arXiv:2007.11150), r²SCAN put the d states of Zn and Cd 1.6 to 3.2 eV too high.", "Energies are from the Fermi level, and states are counted down to −12 eV, or −17 for Zn 3d. A shell may have gaps between its marks, so its centre is a mean and needn't be a level. Weight in a distant band can pull a mark far out, and the centre too.", "Densities of states are of both spins, and are converged to about 5%, except beside narrow peaks and in dips. Those at the Fermi level are averaged over about 0.1 eV, so beside a steep edge they take in its tail.", "The empty d shell of Sr is projected on for the shares, and not for the counts.", "The d shell of Sr is wide enough to take in part of the neighbours' states, so its weight at the Fermi level can be too high."], "caution": "Some of these results are doubtful; see the notes after them.", "structure": {"cell": {"a": 4.166, "b": 11.055, "c": 7.356}, "sites": [["Sr", "4c", 0, 0.0527, 0.25], ["Rh", "4c", 0, 0.7743, 0.25], ["Zn", "8f", 0, 0.3221, 0.0642]], "relaxed_in": "r²SCAN", "starting_structure": "a calculated one from the Open Quantum Materials Database"}, "values": {"filled_shells": {"Rh 4d": {"electrons_per_atom": 9.0, "centre_eV": -2.13, "lower_mark_eV": -3.9, "upper_mark_eV": -1.1}, "Zn 3d": {"electrons_per_atom": 10.0, "centre_eV": -7.26, "lower_mark_eV": -7.6, "upper_mark_eV": -6.9}}, "states_at_the_fermi_level_per_eV_per_atom": 0.47, "mean_states_per_eV_per_atom_in_ranges_from_the_fermi_level": {"−1.5 to 0 eV": 0.5, "−0.3 to 0 eV": 0.49, "0 to 0.3 eV": 0.49, "0 to 1.5 eV": 0.51}, "shares_at_the_fermi_level_percent": {"Sr 4d": 28, "Rh 4d": 26, "Zn 3d": 1, "the rest": 45}, "states_at_the_fermi_level_per_eV_per_atom_of_its_element": {"Sr 4d": 0.52, "Rh 4d": 0.5, "Zn 3d": 0.012}}, "ground_state": {"method": "r²SCAN", "program": "our DFT code", "energy_above_hull_meV_per_atom": 8, "magnetic_order": "none"}, "notes_on_the_results": {"notes": ["Within 1.5 eV of the Fermi level the density of states, per eV and atom and averaged over about 0.1 eV, is highest (0.95) at the lower end of that range. Within 1.5 eV of the Fermi level it is lowest (0.33) at −0.65 eV.", "The rest of the states lies in shells that aren't named, such as most elements' outer s, or in no orbital, as between the atoms. At the Fermi level it is so large that the named shells are a poor description. Most metals' empty p shells aren't projected on, so their neighbours' counts and shares take in part of that weight.", "The remaining notes are on the crystal's structure and ground state.", "The crystal lies 8 meV per atom above another structure of this formula, one from Alexandria in space group Pnma."]}, "run_times": {"this_property": ["Our DFT code, r²SCAN single point with density of states, 2 runs (8 atoms, 405 k-points, 2,601-point k-mesh for the density of states): 24 to 27 s each on 16 vCPUs (AMD EPYC).", "Of these, the runs added for the analysis of the shells (methods run: r²SCAN) used 6.4 vCPU-minutes.", "Of these, the runs added for the analysis of the Fermi level (methods run: r²SCAN) used 7.2 vCPU-minutes.", "A calculation may also rest on runs that weren't added for it."]}}